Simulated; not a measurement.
{"formula": "C16H22N2O5", "space_group": "P1", "property": "relaxed structure and formation energy", "method": {"name": "r²SCAN+rVV10", "program": "dft", "known_error": "On molecular and organic crystals with hydrogen in our tests, none with a Hubbard U, it put 14 formation energies 0.1 eV per atom below their measured enthalpies, and made volumes 5% too small, on average. Its competing phases and elements may have used any of our builds. Put on one zero, their energies agreed within 0.13 meV per atom in nine of ten, but about one magnetic run in fifty ended in another state."}, "notes": ["The hull is built from a list of measured and predicted phases of these elements, in the same method. Most of those were relaxed by a learned potential and then loosely by DFT, which in a few left the potential's cell as it was.", "The formation energy leaves out zero-point energy, which matters with so much hydrogen, and in our tests those of compounds rich in N–H bonds lay 0.06 to 0.19 eV per atom below their measured enthalpies.", "The cohesive energy is relative to free atoms, and not to free molecules.", "An organic compound can lie far above the hull and still keep, since its bonds change only over high barriers.", "The groups are judged by their atoms' distances, and leave out bonds to metals.", "A label such as C1 counts that element's sites, in the structure's order.", "The formation energy is relative to graphite, H₂ molecules, O₂ molecules and N₂ molecules.", "Our list of phases has no other structure of this formula, so none was compared.", "In a crystal of molecules, the gap in r²SCAN+rVV10 was typically 35 to 45% narrower than by G₀W₀ in our tests."], "values": {"formation_energy_eV_per_atom": -0.326, "energy_above_hull_meV_per_atom": 141, "cohesive_energy_eV_per_atom": 4.74, "band_gap_eV": 3.34, "gap_is_direct": false, "least_direct_gap_eV": 3.4, "density_g_per_cm3": 1.42, "volume_Å3_per_atom": 8.37, "magnetic_order": "none", "covalent_groups_of_non_metals_per_formula_unit": {"C16H22N2O5": 1}, "dimensions_of_bonding": 0, "is_polar": true, "nearest_neighbours_Å": {"H–N": 1.02, "C–H": 1.08, "C–O": 1.21, "C–C": 1.39}, "neighbours": {"C1, C8 and C10": "3 H at 1.08 to 1.09 Å and 1 C at 1.52 Å", "C2": "1 O at 1.23 Å, 1 N at 1.36 Å and 1 C at 1.51 Å", "C3": "2 H at 1.09 and 1.10 Å (107° apart), 1 N at 1.45 Å and 1 C at 1.52 Å (N–C–C 111°)", "C4, C12, C13 and C16": "1 H at 1.08 Å and 2 C at 1.39 to 1.40 Å (C–C–C 119 to 120°)", "C5": "3 C (1 at 1.39, 1 at 1.40 and 1 at 1.48 Å)", "C6": "2 O at 1.23 and 1.35 Å and 1 N at 1.35 Å", "C7": "1 O at 1.48 Å and 3 C at 1.52 Å", "C9": "2 O at 1.21 and 1.34 Å (123° apart) and 1 C at 1.48 Å", "C11": "3 H at 1.09 Å and 1 O at 1.44 Å", "C14": "2 C at 1.39 and 1.40 Å and 1 N at 1.41 Å", "C15": "2 H at 1.09 Å (107° apart) and 2 C at 1.51 and 1.52 Å (C–C–C 110°)", "H1, H2, H3, H4, H5, H6, H7, H8, H9, H10, H11, H12, H13, H14, H16, H17, H19, H20, H21 and H22": "1 C at 1.08 to 1.10 Å", "H15 and H18": "1 N at 1.02 Å, facing 1 O at 1.94 Å (N–H···O 157 to 170°)", "O1 and O5": "2 C at 1.34 to 1.48 Å (116 to 120° apart)", "O2, O3 and O4": "1 C at 1.21 to 1.23 Å", "N1 and N2": "1 H at 1.02 Å and 2 C at 1.35 to 1.45 Å (C–N–C 121 to 125°)"}, "lowest_mixture_of_other_formulas": [{"formula": "C", "share_of_atoms": 0.322}, {"formula": "NH3·H2O", "space_group": "Pbca", "share_of_atoms": 0.311, "formation_energy_eV_per_atom": -0.675}, {"formula": "H2O", "space_group": "R-3", "share_of_atoms": 0.2, "formation_energy_eV_per_atom": -1.067, "structure_is_from": "the Materials Project"}, {"formula": "CH4", "space_group": "I-43m", "share_of_atoms": 0.167, "formation_energy_eV_per_atom": -0.258, "structure_is_from": "the Materials Project"}], "energy_above_that_mixture_meV_per_atom": 141}, "measured": ["Measured at an unlisted temperature: a = 5.108 Å, b = 5.710 Å, c = 14.903 Å, α = 79.66°, β = 81.13° and γ = 89.62° (Dutt et al., Organic & biomolecular chemistry, 2005; COD 7150172). The relaxed volume is 10.8% smaller. In the measured cell, the relaxed fractional coordinates put every atom but H within 0.23 Å of its measured place, and every H within 0.39 Å. A measured place of H is often rough, above all where it was found with X-rays, which hardly see H and put it too near the atom that it is bonded to.", "Measured: volume 9.39 Å³/atom (293 K, diffraction)."], "structure": {"cell": {"a": 5.023, "b": 5.454, "c": 13.994, "alpha": 83.19, "beta": 81.6, "gamma": 88.49}, "sites": [["C", "1a", 0, 0, 0], ["C", "1a", 0.0244, 0.2075, 0.585], ["C", "1a", 0.1021, 0.7877, 0.6678], ["C", "1a", 0.1159, 0.5329, 0.3961], ["C", "1a", 0.1689, 0.7305, 0.3236], ["C", "1a", 0.1942, 0.4654, 0.7947], ["C", "1a", 0.2145, 0.1618, 0.9373], ["C", "1a", 0.3246, 0.341, 0.9967], ["C", "1a", 0.3988, 0.7219, 0.2445], ["C", "1a", 0.4325, 0.0012, 0.8889], ["C", "1a", 0.7386, 0.4704, 0.171], ["C", "1a", 0.7186, 0.7468, 0.4637], ["C", "1a", 0.7732, 0.9432, 0.391], ["C", "1a", 0.8931, 0.5431, 0.4677], ["C", "1a", 0.914, 1.0105, 0.665], ["C", "1a", 1.0006, 0.9381, 0.3217], ["H", "1a", 0.0499, 0.0904, 0.2654], ["H", "1a", 0.1188, 0.7064, 0.5992], ["H", "1a", 0.0834, 0.9092, 0.063], ["H", "1a", 0.2463, 0.3729, 0.397], ["H", "1a", 0.168, 0.472, 0.0208], ["H", "1a", 0.3027, 0.8465, 0.6753], ["H", "1a", 0.3549, 0.9057, 0.8347], ["H", "1a", 0.3901, 0.2371, 0.0608], ["H", "1a", 0.4945, 0.4429, 0.9543], ["H", "1a", 0.4928, 0.8616, 0.9444], ["H", "1a", 0.6078, 0.1077, 0.8552], ["H", "1a", 0.5418, 0.7514, 0.5181], ["H", "1a", 0.6895, 0.5601, 0.102], ["H", "1a", 0.6378, 0.1012, 0.3891], ["H", "1a", 0.6392, 0.3157, 0.5686], ["H", "1a", 0.7105, 0.9599, 0.6565], ["H", "1a", 0.7626, 0.2724, 0.1695], ["H", "1a", 0.8156, 0.5652, 0.7669], ["H", "1a", 0.9203, 0.5519, 0.1873], ["H", "1a", 0.8241, 0.1078, 0.0256], ["H", "1a", 0.8992, 0.0899, 0.7339], ["H", "1a", 0.9363, 0.8593, 0.9589], ["O", "1a", 0.0656, 0.3016, 0.8647], ["O", "1a", 0.2687, 0.2377, 0.5617], ["O", "1a", 0.4392, 0.4855, 0.7741], ["O", "1a", 0.465, 0.8918, 0.1818], ["O", "1a", 0.521, 0.5, 0.2477], ["N", "1a", 0.8369, 0.3495, 0.5433], ["N", "1a", 1.0141, 0.6072, 0.7498]], "relaxed_in": "r²SCAN+rVV10", "before_relaxation": {"source": "a measured one from the Crystallography Open Database", "space_group": "P1", "cell": {"a": 5.108, "b": 5.71, "c": 14.903, "alpha": 79.66, "beta": 81.13, "gamma": 89.62}, "sites": [["C", "1a", 0, 0, 0], ["C", "1a", 0.0078, 0.1834, 0.5885], ["C", "1a", 0.0701, 0.7726, 0.6706], ["C", "1a", 0.0913, 0.5085, 0.4009], ["C", "1a", 0.1412, 0.7043, 0.3289], ["C", "1a", 0.1729, 0.4706, 0.7985], ["C", "1a", 0.2073, 0.1651, 0.9349], ["C", "1a", 0.332, 0.3284, 0.987], ["C", "1a", 0.3622, 0.7042, 0.2501], ["C", "1a", 0.4075, 0.0197, 0.885], ["C", "1a", 0.6994, 0.4755, 0.1811], ["C", "1a", 0.7109, 0.7014, 0.4681], ["C", "1a", 0.7623, 0.8973, 0.3954], ["C", "1a", 0.8769, 0.5088, 0.4711], ["C", "1a", 0.9011, 0.9877, 0.6686], ["C", "1a", 0.9771, 0.8998, 0.3278], ["H", "1a", 0.0134, 0.0323, 0.2811], ["H", "1a", 0.0588, 0.7039, 0.6163], ["H", "1a", 0.0836, 0.8999, 0.0458], ["H", "1a", 0.2013, 0.3779, 0.4019], ["H", "1a", 0.2008, 0.4338, 0.0095], ["H", "1a", 0.2533, 0.8204, 0.6682], ["H", "1a", 0.3247, 0.9449, 0.8435], ["H", "1a", 0.4003, 0.2347, 0.0381], ["H", "1a", 0.4739, 0.42, 0.9464], ["H", "1a", 0.4745, 0.8998, 0.9291], ["H", "1a", 0.5511, 0.1215, 0.8506], ["H", "1a", 0.5653, 0.7012, 0.514], ["H", "1a", 0.6465, 0.5422, 0.1229], ["H", "1a", 0.6497, 0.0262, 0.3933], ["H", "1a", 0.6587, 0.2745, 0.5662], ["H", "1a", 0.7217, 0.9442, 0.6632], ["H", "1a", 0.7398, 0.3107, 0.1822], ["H", "1a", 0.8251, 0.5637, 0.7731], ["H", "1a", 0.8535, 0.5601, 0.189], ["H", "1a", 0.8681, 0.0932, 0.0297], ["H", "1a", 0.8952, 0.0461, 0.7261], ["H", "1a", 0.9177, 0.903, 0.9654], ["O", "1a", 0.0507, 0.3087, 0.8694], ["O", "1a", 0.2469, 0.2243, 0.5656], ["O", "1a", 0.4103, 0.508, 0.7786], ["O", "1a", 0.4248, 0.8714, 0.1892], ["O", "1a", 0.4841, 0.496, 0.2557], ["N", "1a", 0.8224, 0.3135, 0.5461], ["N", "1a", 0.9909, 0.5927, 0.753]]}}, "notes_on_the_results": {"notes": ["DFT reaches this structure both by itself and after a learned potential has taken the relaxation's first steps. No distortion of lower symmetry was looked for, except any that an order of spins or orbitals brings, so the crystal may be unstable against one.", "Its volume ends 11% smaller and its cell's c ends 6% shorter than in the measured structure from which it began. The calculation leaves out thermal and zero-point expansion.", "The strongest bonds, judged by their lengths, form separate C₁₆H₂₂O₅N₂ groups, and the shortest contact between those is H–O at 1.94 Å. Between atoms other than H it is O–N at 2.90 Å.", "No moments survive from a start with parallel spins.", "The band gap is indirect, from the zone-boundary point k = (0, 0.5, 0.5) to the zone-boundary point k = (0.5, 0.5, 0). The least direct gap lies at the zone-boundary point k = (0, 0.5, 0). Here k is in the reciprocal axes of the conventional cell."]}, "run_times": {"relaxation_and_ground_state": ["The learned potential PET-MAD, first guess at the structure, which DFT may not use (45 atoms): 50 s on 4 vCPUs (AMD EPYC).", "r²SCAN+rVV10 single point, 2 runs (45 atoms, 32 k-points, spin-polarised): 11 s each on 16 vCPUs (AMD EPYC).", "r²SCAN+rVV10 relaxation, 5 runs (45 atoms): from 15 s (18 k-points, 2 steps) to 62 s (32 k-points, 14 steps) on 16 vCPUs, summing to 2.5 min.", "r²SCAN+rVV10 single point with band energies, 2 runs (45 atoms, 32 k-points): 31 s (bands at 52 k-points) and 33 s (bands at 104 k-points) on 16 vCPUs (Intel Xeon).", "Together these used 67 vCPU-minutes."]}}